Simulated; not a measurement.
{"formula": "Cu2ZnSiS4", "space_group": "I-42m", "property": "second-order optical susceptibility", "method": {"name": "r²SCAN perturbation theory to third order, for the electrons at low frequency with the ions held", "program": "The DFT code for the response for the crystal's structure, with our own scripts for the figures over directions", "known_error": "In our tests on 17 crystals with gaps over 1.5 eV in r²SCAN, a main entry was typically 15% from the one measured with infrared light and at worst 3 times it, in NaNO₂, and small entries were far rougher."}, "notes": ["The response has local fields but no excitons, and keeps r²SCAN's own gap, which is about 1.7 eV on its k-mesh, though a mesh can miss the band edges.", "d is half of χ⁽²⁾, in Voigt's notation with x, y and z along a, b and c. Symmetry, and Kleinman's at low frequency, gives the entries that aren't listed, and all change sign in the inverted crystal.", "A powder's d is Kurtz and Perry's root mean square over orientations, which ignores phase matching. The largest d is a size, without its sign.", "Copper's filled 3d levels lie too high in r²SCAN, which often makes the gap far too narrow, so the electrons' response may be several times too large.", "A direction in square brackets is a lattice vector's.", "The remaining notes are on the crystal's structure and ground state.", "r²SCAN puts Cu's and Ag's filled d levels too high, so such a compound's gap is typically 0.6 to 1.1 eV too narrow, and can close."], "structure": {"cell": {"a": 5.225, "c": 10.486}, "sites": [["Cu", "4d", 0, 0.5, 0.25], ["Zn", "2a", 0, 0, 0], ["Si", "2b", 0, 0, 0.5], ["S", "8i", 0.2333, 0.2333, 0.3772]], "relaxed_in": "r²SCAN", "starting_structure": "a calculated one from the Alexandria database"}, "values": {"powder_d_pm_per_V": 1.44, "largest_d_with_pump_and_harmonic_polarised_alike_pm_per_V": 1.97, "light_polarised_for_that_d": "along [221]", "d_pm_per_V": {"d14": -1.7}, "refractive_indices_for_light_polarised": {"across c": 2.578, "along c": 2.656}, "miller_ratio_pm_per_V": 0.007}, "ground_state": {"method": "r²SCAN", "program": "dft", "energy_above_hull_meV_per_atom": 0, "magnetic_order": "none"}, "notes_on_the_results": {"notes": ["Miller's ratio is the powder's d over the cube of the mean linear susceptibility. The run bounds its own numerical error at 0.02 pm/V in an entry of d, which leaves out the errors of the cutoff and the PAW data.", "The structure was relaxed with older ones."]}, "run_times": {"this_property": ["r²SCAN DFPT Raman tensors and χ⁽²⁾ with their ground state (8 atoms, 5×5×5 k-mesh, further k-points of its own for the field's response): 2.9 min on 16 vCPUs (Intel Xeon)."]}}